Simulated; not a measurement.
{"material": "amorphous SiO₂/largely crystalline HfO₂ with an oxide layer of 50% B and 50% V", "family": "dipole layers between amorphous silica and largely crystalline hafnia", "design": {"dopant": "B", "codopant": "V", "share": 50}, "added_cations_1e14_per_cm2": {"B": 3.63, "V": 3.63}, "method": "Learned potentials made this structure. NEP89 quenched the two films, and PET-MAD relaxed them, and then, with every mass set to 25 u, melted the middle of the stack at 5000 K, held it at 3200 K for 4.5 ps, cooled it to 1400 K in 9 ps and then to 100 K, and relaxed it. r²SCAN at 500 eV (PAW, Γ point, dipole correction) then relaxed it for up to 12 steps, towards 0.12 eV/Å. Atoms tagged 0 stayed where the potentials put them, and those tagged 2 moved as one body. The undoped stacks' and crystalline oxides' values were calculated beforehand in the DFT code, with the same PAW files. A threshold shift is the vacuum step of a blank, which is the same stack with a layer of HfO₂, less this stack's.", "check_against_measurements": "This method missed its check: for six elements, differences between mean shifts were 0.32 V off, where 0.25 was allowed and predicting no change gives 0.44. That supports a large change's direction, and not its size. The other quantities are unchecked. No measured shift was compared for B. No measured shift was compared for V.", "limits": "There is no silicon channel, gate metal or fixed charge, and the layer was put at the interface by hand. The potentials have no explicit long-range electrostatics. PET-MAD's energies favour large dipoles more than r²SCAN's do, so it probably exaggerates differences between layers. The slab's free faces can set its gap. The melt's height is fixed by an assumed volume for each oxide, which the added thickness mostly repeats.", "note": "This is one small glass. Its step scatters from glass to glass by 0.6 to 1.2 V, depending on the layer, so only the mean of many is a prediction. A state's shares are as the DFT code divides it among the atoms, and another division would give other shares.", "zero_of_the_shifts": "The blank only adds HfO₂ to HfO₂, which should shift nothing, yet its vacuum step lies 0.26 ± 0.05 V from that of the stack with no layer, for an unknown cause. So the zero of these shifts is unsure by about that much, and those from the blank were mostly more negative than the measured ones. This layer's mean shift is negative from the blank and positive from the stack with no layer, so the calculation doesn't show which way it moves a threshold.", "threshold_shift_of_all_cells_V": {"mean": -0.164, "standard_error": 0.074, "cells": 119, "mean_from_the_stack_with_no_layer": 0.111}, "r2SCAN": {"vacuum_step_hafnia_less_silica_eV": -1.535, "slab_gap_eV": 2.145, "highest_filled_state_shares": {"Si": 0.0, "O": 0.94, "Hf": 0.05, "B": 0.0, "V": 0.01}, "lowest_empty_state_shares": {"Si": 0.0, "O": 0.24, "Hf": 0.03, "B": 0.0, "V": 0.73}, "threshold_shift_V": -0.306, "largest_force_left_eV_per_angstrom": 0.076, "dopants": {"B": {"effective_coordination_number": 2.97, "oxygen_bond_angstrom": 1.373, "share_of_its_oxygens_on_Si": 0.58, "share_of_its_oxygens_on_Hf": 0.42}, "V": {"effective_coordination_number": 3.81, "oxygen_bond_angstrom": 1.724, "share_of_its_oxygens_on_Si": 0.12, "share_of_its_oxygens_on_Hf": 0.88}}, "Si_O_Si_bridges": 42, "oxygens_on_one_Si": 12, "O_O_bonds": 0}, "structure_from_the_learned_potentials": {"cell_angstrom": [10.5, 10.5, 30.0], "elements": "Si O O O O Si Si O O O Si O Si O O Si Si O Si Si O O O O O O O Si O O Si O O O O O O O Si O Si Si O O Si O Si O O O O Si O O O O Si O O O Si O O Si O O Si O O Si Si Si O O O O Hf O O Hf Hf O O O O O Hf O O O O O Hf O O O Hf O O O O O O Hf O O Hf Hf Hf O O O O O Hf O O Hf Hf Hf O O Hf O O Hf O O O O Hf Hf O O Hf O Hf O Hf Hf O Hf Hf O O O O O O O O B O O O B V V B O V V O B O O O O", "tags": "111110100100100011010101010011010011110010011010100100100001111001011011112111211211121112121122212211112122121221111112222221212122112222122222111111111111111111111111", "positions_angstrom": [[6.534, 5.309, 13.651], [9.273, 9.421, 12.775], [3.234, 9.202, 10.717], [8.411, 0.649, 10.843], [0.694, 5.892, 12.8], [1.683, 9.349, 6.202], [9.11, 6.95, 9.897], [3.358, 4.165, 8.798], [4.925, 0.256, 5.96], [8.54, 8.374, 10.505], [9.61, 0.079, 6.387], [5.833, 0.377, 8.427], [4.849, 2.053, 11.146], [0.012, 7.313, 9.079], [5.95, 8.423, 5.63], [5.747, 9.278, 8.696], [7.895, 2.116, 10.281], [4.384, 3.429, 11.835], [7.364, 8.308, 6.474], [5.747, 10.342, 13.199], [2.105, 6.207, 8.046], [7.201, 5.044, 12.198], [8.967, 1.576, 6.208], [5.849, 8.292, 18.263], [4.511, 8.769, 7.751], [5.554, 8.601, 10.131], [7.072, 8.589, 8.058], [4.584, 9.181, 6.157], [8.54, 3.457, 10.984], [2.285, 0.96, 12.11], [1.116, 0.447, 8.507], [4.774, 9.2, 13.792], [8.209, 4.13, 6.899], [3.106, 8.949, 5.479], [1.306, 9.1, 12.363], [2.87, 4.76, 12.994], [4.957, 0.876, 12.239], [6.85, 9.62, 12.272], [8.014, 2.541, 7.131], [8.266, 6.064, 8.799], [8.285, 9.644, 11.528], [0.682, 6.831, 7.674], [0.907, 7.991, 6.596], [0.828, 3.151, 12.318], [4.687, 7.594, 13.692], [1.533, 2.036, 8.492], [1.355, 1.812, 13.136], [8.243, 2.182, 8.702], [1.678, 5.0, 10.543], [2.145, 10.183, 7.514], [6.48, 2.259, 6.723], [2.024, 10.073, 11.291], [10.131, 0.107, 7.944], [10.202, 5.732, 7.018], [6.27, 0.598, 14.531], [7.892, 6.78, 6.305], [8.597, 5.654, 7.249], [3.987, 2.076, 7.532], [8.492, 9.428, 6.067], [9.135, 5.801, 11.064], [1.464, 4.654, 12.114], [3.733, 6.617, 9.855], [6.295, 2.255, 10.473], [5.31, 1.259, 7.164], [0.48, 10.253, 5.508], [3.697, 1.807, 10.026], [3.064, 2.584, 8.73], [1.093, 10.426, 10.027], [4.383, 7.246, 12.139], [2.675, 5.5, 9.365], [4.198, 7.902, 10.701], [0.198, 9.554, 13.483], [0.053, 0.042, 17.021], [6.186, 6.016, 18.668], [2.05, 9.382, 22.707], [3.648, 5.239, 18.366], [5.688, 6.907, 20.461], [5.523, 2.468, 16.353], [9.048, 9.382, 22.706], [3.835, 9.83, 18.946], [0.442, 9.784, 18.762], [3.8, 9.056, 24.52], [9.002, 2.986, 18.667], [5.657, 3.412, 18.9], [7.364, 2.817, 20.652], [2.046, 1.41, 22.506], [7.526, 4.317, 19.213], [0.647, 2.699, 16.666], [2.046, 8.464, 18.821], [5.549, 4.131, 22.706], [3.873, 5.744, 20.886], [9.05, 4.134, 22.709], [2.264, 7.239, 20.472], [0.24, 7.77, 20.732], [3.799, 1.363, 24.46], [0.298, 6.615, 24.47], [3.801, 10.495, 22.989], [9.065, 0.488, 18.941], [7.299, 6.614, 24.465], [2.05, 4.134, 22.704], [9.094, 5.893, 19.515], [7.426, 0.234, 20.876], [3.741, 0.393, 20.799], [5.476, 1.966, 20.448], [0.302, 3.804, 24.519], [7.007, 5.383, 20.927], [5.549, 7.91, 24.096], [0.298, 10.497, 22.99], [5.112, 4.417, 17.164], [7.298, 3.804, 24.521], [0.316, 2.785, 20.828], [0.298, 9.058, 24.519], [9.047, 1.41, 22.509], [1.524, 5.47, 19.984], [1.474, 6.742, 14.375], [3.302, 3.76, 16.378], [8.494, 2.794, 15.745], [9.159, 1.806, 20.483], [7.362, 9.782, 19.114], [9.048, 7.91, 24.096], [9.05, 6.662, 22.512], [3.8, 6.614, 24.468], [5.548, 2.659, 24.095], [5.547, 1.409, 22.509], [0.299, 1.364, 24.462], [1.977, 1.725, 20.415], [7.297, 9.055, 24.52], [7.376, 0.441, 17.122], [5.547, 6.657, 22.512], [0.392, 0.194, 20.717], [9.049, 2.659, 24.095], [2.048, 7.911, 24.099], [0.349, 0.677, 13.761], [4.094, 8.258, 20.309], [0.3, 5.249, 22.997], [5.55, 9.381, 22.704], [3.8, 5.248, 22.994], [7.3, 1.363, 24.466], [9.345, 1.644, 17.142], [7.3, 5.246, 22.994], [2.048, 6.662, 22.515], [2.049, 2.659, 24.092], [7.3, 10.497, 22.992], [3.799, 3.805, 24.519], [7.266, 4.398, 17.049], [7.413, 8.076, 20.503], [2.14, 2.473, 14.384], [3.69, 3.028, 20.709], [6.126, 6.859, 13.938], [5.604, 0.417, 19.138], [4.574, 10.438, 16.866], [5.792, 7.007, 17.709], [0.444, 8.444, 14.633], [7.538, 4.715, 14.741], [9.177, 8.49, 18.82], [8.294, 4.756, 11.404], [1.768, 3.535, 15.767], [9.134, 7.382, 20.213], [4.126, 4.224, 12.888], [2.071, 3.173, 18.896], [5.865, 0.834, 16.257], [2.886, 4.435, 19.618], [2.189, 0.497, 18.764], [7.789, 3.933, 15.848], [5.299, 6.456, 16.601], [1.133, 5.153, 15.507], [3.371, 7.154, 14.513], [5.093, 4.533, 13.799]]}, "structure_after_r2SCAN": {"cell_angstrom": [10.5, 10.5, 30.0], "elements": "Si O O O O Si Si O O O Si O Si O O Si Si O Si Si O O O O O O O Si O O Si O O O O O O O Si O Si Si O O Si O Si O O O O Si O O O O Si O O O Si O O Si O O Si O O Si Si Si O O O O Hf O O Hf Hf O O O O O Hf O O O O O Hf O O O Hf O O O O O O Hf O O Hf Hf Hf O O O O O Hf O O Hf Hf Hf O O Hf O O Hf O O O O Hf Hf O O Hf O Hf O Hf Hf O Hf Hf O O O O O O O O B O O O B V V B O V V O B O O O O", "tags": "111110100100100011010101010011010011110010011010100100100001111001011011112111211211121112121122212211112122121221111112222221212122112222122222111111111111111111111111", "positions_angstrom": [[6.616, 5.353, 13.644], [9.322, 9.511, 12.814], [3.269, 9.24, 10.753], [8.523, 0.68, 10.834], [0.774, 5.961, 12.834], [1.683, 9.349, 6.202], [9.116, 6.96, 9.898], [3.358, 4.165, 8.798], [4.925, 0.256, 5.96], [8.581, 8.388, 10.544], [9.61, 0.079, 6.387], [5.833, 0.377, 8.427], [4.886, 2.095, 11.157], [0.012, 7.313, 9.079], [5.95, 8.423, 5.63], [5.747, 9.278, 8.696], [7.941, 2.121, 10.284], [4.467, 3.522, 11.767], [7.364, 8.308, 6.474], [5.847, 10.452, 13.235], [2.105, 6.207, 8.046], [7.271, 5.052, 12.2], [8.967, 1.576, 6.208], [6.224, 8.566, 18.353], [4.511, 8.769, 7.751], [5.57, 8.595, 10.127], [7.072, 8.589, 8.058], [4.584, 9.181, 6.157], [8.581, 3.467, 10.969], [2.324, 1.012, 12.136], [1.116, 0.447, 8.507], [4.917, 9.281, 13.842], [8.209, 4.13, 6.899], [3.106, 8.949, 5.479], [1.336, 9.162, 12.391], [2.963, 4.846, 12.951], [4.985, 0.99, 12.334], [6.9, 9.737, 12.242], [8.014, 2.541, 7.131], [8.266, 6.064, 8.799], [8.355, 9.692, 11.539], [0.682, 6.831, 7.674], [0.907, 7.991, 6.596], [0.907, 3.216, 12.414], [4.801, 7.677, 13.706], [1.533, 2.036, 8.492], [1.457, 1.875, 13.212], [8.243, 2.182, 8.702], [1.676, 5.009, 10.548], [2.145, 10.183, 7.514], [6.48, 2.259, 6.723], [2.058, 10.126, 11.312], [10.131, 0.107, 7.944], [10.202, 5.732, 7.018], [6.469, 0.704, 14.541], [7.892, 6.78, 6.305], [8.597, 5.654, 7.249], [3.987, 2.076, 7.532], [8.492, 9.428, 6.067], [9.188, 5.806, 11.054], [1.524, 4.713, 12.138], [3.707, 6.629, 9.903], [6.342, 2.211, 10.49], [5.31, 1.259, 7.164], [0.48, 10.253, 5.508], [3.728, 1.831, 10.039], [3.064, 2.584, 8.73], [1.128, 10.446, 10.036], [4.454, 7.32, 12.165], [2.675, 5.5, 9.365], [4.211, 7.925, 10.717], [0.251, 9.628, 13.528], [0.418, 0.296, 17.116], [6.588, 6.304, 18.746], [2.488, 9.773, 22.791], [4.036, 5.539, 18.416], [6.109, 7.239, 20.528], [5.933, 2.69, 16.397], [9.486, 9.773, 22.789], [4.24, 10.142, 19.042], [0.842, 10.081, 18.863], [4.238, 9.447, 24.603], [9.344, 3.267, 18.712], [6.04, 3.707, 18.961], [7.766, 3.177, 20.735], [2.484, 1.8, 22.589], [7.915, 4.636, 19.274], [1.021, 2.896, 16.828], [2.456, 8.766, 18.909], [5.987, 4.522, 22.789], [4.312, 6.083, 20.946], [9.488, 4.525, 22.793], [2.696, 7.552, 20.547], [0.658, 8.094, 20.793], [4.237, 1.754, 24.544], [0.736, 7.006, 24.554], [4.239, 10.886, 23.073], [9.452, 0.788, 19.029], [7.738, 7.005, 24.549], [2.488, 4.525, 22.788], [9.538, 6.198, 19.588], [7.819, 0.596, 20.953], [4.18, 0.748, 20.88], [5.899, 2.278, 20.52], [0.74, 4.195, 24.602], [7.454, 5.75, 21.002], [5.987, 8.301, 24.179], [0.736, 10.888, 23.074], [5.461, 4.664, 17.214], [7.736, 4.195, 24.604], [0.724, 3.122, 20.858], [0.736, 9.449, 24.602], [9.485, 1.801, 22.592], [1.946, 5.772, 20.106], [1.587, 6.837, 14.381], [3.651, 3.932, 16.415], [8.86, 3.054, 15.799], [9.561, 2.143, 20.552], [7.767, 10.086, 19.204], [9.486, 8.301, 24.18], [9.488, 7.052, 22.595], [4.239, 7.005, 24.551], [5.987, 3.05, 24.179], [5.985, 1.8, 22.593], [0.737, 1.755, 24.546], [2.389, 2.059, 20.493], [7.735, 9.446, 24.604], [7.75, 0.663, 17.138], [5.985, 7.048, 22.596], [0.791, 0.544, 20.809], [9.487, 3.05, 24.178], [2.486, 8.302, 24.183], [0.444, 0.743, 13.838], [4.51, 8.601, 20.423], [0.738, 5.64, 23.08], [5.988, 9.772, 22.787], [4.238, 5.639, 23.078], [7.738, 1.754, 24.55], [9.68, 1.888, 17.206], [7.738, 5.637, 23.077], [2.486, 7.052, 22.598], [2.487, 3.05, 24.175], [7.738, 10.888, 23.076], [4.237, 4.196, 24.603], [7.611, 4.662, 17.096], [7.831, 8.424, 20.584], [2.292, 2.548, 14.437], [4.103, 3.368, 20.794], [6.226, 6.91, 13.921], [6.02, 0.73, 19.204], [4.948, 10.693, 16.959], [6.168, 7.281, 17.789], [0.507, 8.506, 14.668], [7.597, 4.78, 14.764], [9.579, 8.786, 18.901], [8.347, 4.761, 11.396], [2.098, 3.663, 15.83], [9.549, 7.68, 20.301], [4.216, 4.305, 12.834], [2.507, 3.48, 18.961], [6.225, 1.045, 16.281], [3.304, 4.743, 19.699], [2.587, 0.796, 18.864], [8.054, 4.126, 15.892], [5.664, 6.724, 16.687], [1.395, 5.235, 15.524], [3.486, 7.244, 14.537], [5.171, 4.591, 13.763]]}, "run_times": ["melt and quench of 2 cells with the learned potential PET-MAD, 64 runs (168 atoms): 3,073 to 8,856 s each on 4 vCPUs (AMD EPYC, Intel Xeon).", "r²SCAN relaxation, 128 runs (168 atoms): 133 to 904 s each on 16 vCPUs (AMD EPYC, Intel Xeon).", "HSE06 single point, 4 runs (168 atoms): 426 to 1,150 s each on 16 vCPUs (AMD EPYC, Intel Xeon)."]}